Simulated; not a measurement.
{"formula": "LiMoSiO4", "space_group": "Cmcm", "property": "relaxed structure and formation energy", "method": {"name": "r²SCAN+U (U = 2.7 eV on Mo)", "program": "our DFT code", "known_error": "On oxides and halides with a U in our tests, it missed measured formation enthalpies by 0.03 eV per atom and volumes by 1% on average. Its competing phases and elements may have used any of our builds. Put on one zero, their energies agreed within 0.13 meV per atom in nine of ten, but about one magnetic run in fifty ended in another state."}, "notes": ["The hull is built from a list of measured and predicted phases of these elements, in the same method. Most of those were relaxed by a learned potential and then loosely by DFT, which in a few left the potential's cell as it was.", "The energies of the metals with a U, and of O₂, F₂ and Cl₂, each have a shift that is fitted to measured formation enthalpies.", "A label such as O1 counts that element's sites, in the structure's order.", "The formation energy is relative to bcc Li, Mo's fitted energy, diamond Si and O₂'s fitted energy.", "Our list of phases has no other structure of this formula, so none was compared.", "In r²SCAN+U, our DFT code puts Mo₂O₃, of which our lists have no measured sample, 0.2 eV per Mo below a mixture of Mo and MoO₂, with the metal at its fitted energy. VASP, whose U acts on other orbitals, puts it 0.1 eV above. So the energy of a reaction in which trivalent Mo changes its valence is unsure by a few tenths of an eV per Mo, which can bear on the energy above the hull.", "Its gap is called direct or indirect in the zone of the magnetic cell, which is twice as large as the crystal's primitive cell and folds its bands.", "The gap in r²SCAN+U may be too narrow, but a U on Mo or W can also open a gap in a crystal that is really a metal.", "r²SCAN+U can choose the wrong magnetic order, or give one to a crystal that really has none."], "caution": "Some of these results are doubtful; see the notes after them.", "structure": {"cell": {"a": 5.612, "b": 8.491, "c": 6.161}, "sites": [["Li", "4c", 0, 0.3372, 0.25], ["Mo", "4a", 0, 0, 0], ["Si", "4c", 0, 0.6502, 0.25], ["O", "8f", 0, 0.2464, 0.5326], ["O", "8g", 0.2309, 0.5258, 0.25]], "relaxed_in": "r²SCAN+U (U = 2.7 eV on Mo)", "before_relaxation": {"source": "a calculated one from the Alexandria database", "space_group": "Cmcm", "cell": {"a": 5.61, "b": 8.554, "c": 6.443}, "sites": [["Li", "4c", 0, 0.3335, 0.25], ["Mo", "4a", 0, 0, 0], ["Si", "4c", 0, 0.6502, 0.25], ["O", "8f", 0, 0.2483, 0.538], ["O", "8g", 0.2353, 0.5264, 0.25]]}}, "values": {"formation_energy_eV_per_atom": -2.568, "energy_above_hull_meV_per_atom": 0, "band_gap_eV": 3.69, "gap_is_direct": true, "least_direct_gap_eV": 3.69, "density_g_per_cm3": 4.41, "volume_Å3_per_atom": 10.48, "magnetic_order": "antiferromagnetic", "kind_of_order_is_decided_in_this_method": true, "net_moment_μB_per_formula_unit": 0.0, "dimensions_of_bonding": 3, "is_polar": false, "nearest_neighbours_Å": {"Si–O": 1.6, "Li–O": 1.9, "Mo–O": 2.1}, "neighbours": {"Li": "4 O (2 at 1.90 and 2 at 2.06 Å) [LiO₄, with angles of 78, 108 and 132°]", "Mo": "6 O (2 at 2.10 and 4 at 2.17 Å) [MoO₆ octahedron]", "Si": "4 O (2 at 1.60 and 2 at 1.67 Å) [SiO₄ tetrahedron, angles 102 to 113°]", "O1": "1 Si at 1.60 Å, 1 Li at 1.90 Å and 1 Mo at 2.10 Å", "O2": "1 Si at 1.67 Å, 1 Li at 2.06 Å and 2 Mo at 2.17 Å"}, "shortest_distances_of_other_pairs_Å": {"Li–Si": 2.66, "Mo–Mo": 3.08, "Li–Mo": 3.25, "Mo–Si": 3.35, "Si–Si": 4.0}, "lowest_mixture_of_other_formulas": [{"formula": "Li2Si2O5", "space_group": "Ccc2", "share_of_atoms": 0.643, "formation_energy_eV_per_atom": -2.916, "structure_is_from": "the Materials Project"}, {"formula": "Mo2O3", "space_group": "R-3c", "share_of_atoms": 0.357, "formation_energy_eV_per_atom": -1.926, "structure_is_by_analogy": true}], "energy_above_that_mixture_meV_per_atom": -5}, "notes_on_the_results": {"notes": ["DFT reaches this structure both by itself and after a learned potential has taken the relaxation's first steps. No distortion of lower symmetry was looked for, except any that an order of spins or orbitals brings, so the crystal may be unstable against one.", "Through its 4 O, Li shares an edge with 1 Si, and corners with 6 Mo and 2 Si. Through its 6 O, Mo shares edges with 2 Mo, and corners with 6 Li and 6 Si. Through its 4 O, Si shares an edge with 1 Li, and corners with 2 Li and 6 Mo.", "Occupations of the d shells' natural orbitals, out of 1 for each spin, with U = 2.7 eV on Mo: Mo, majority 0.99 × 2, 0.97, 0.29, 0.27 and minority 0.25, 0.23, 0.10 × 2, 0.09.", "A U works against bonds between atoms of Mo or W, and favours moments in their place. In our tests the U stretched the Mo–Mo pairs of four halides 0.6 to 0.7 Å beyond their measured lengths, which r²SCAN alone missed by 0.2 to 0.3. It stretched two other crystals' by 0.2, and left several as they were. In this crystal, atoms of Mo or W have moments, and their polyhedra share edges or faces. Not all such neighbours really bond. But if these do, their moments, their couplings and the gap may be false, and a form with shorter bonds may be more stable. An oxide may also seem much more stable than it is: of 36 with such moments, the U lowered the energy above the hull in 28, and by over 100 meV per atom in 11."]}, "run_times": {"relaxation_and_ground_state": ["The learned potential PET-MAD, first guess at the structure, which DFT may not use (14 atoms): 12 s on 4 vCPUs (Intel Xeon).", "Our DFT code, r²SCAN+U single point, 12 runs: from 10 s (14 atoms, 60 k-points, spin-polarised) to 32 s (28 atoms, 30 k-points, spin-polarised, light settings) on 4 vCPUs (Intel Xeon), summing to 3.7 min.", "Our DFT code, r²SCAN+U single point, 5 runs (spin-polarised): from 6 s (28 atoms, 32 k-points, light settings) to 16 s (28 atoms, 140 k-points) on 16 vCPUs, summing to 57 s.", "Our DFT code, r²SCAN+U search for the lowest filling of the orbitals (14 atoms, 3×3×3 k-mesh, spin-polarised, light settings): 90 s on 4 vCPUs (Intel Xeon).", "Our DFT code, r²SCAN+U relaxation, 4 runs (spin-polarised): from 6 s (14 atoms, 60 k-points, 2 steps) to 51 s (14 atoms, 7×7×7 k-mesh, 9 steps) on 16 vCPUs (Intel Xeon), summing to 1.8 min.", "Our DFT code, r²SCAN+U relaxation (14 atoms, 45 k-points, spin-polarised, 6 steps): 21 s on 4 vCPUs (Intel Xeon).", "Our DFT code, r²SCAN+U single point with band energies, 2 runs (28 atoms, 140 k-points, spin-polarised): 19 s (bands at 21 k-points) and 40 s (bands at 65 k-points) on 16 vCPUs (Intel Xeon).", "Together these used 83 vCPU-minutes."]}}